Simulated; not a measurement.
{"formula": "MgZn2WO6", "space_group": "R3", "property": "relaxed structure and formation energy", "method": {"name": "r²SCAN", "program": "dft", "known_error": "On oxides and halides in our tests, it missed measured formation enthalpies by 0.07 eV per atom and volumes by 1% on average. Its competing phases and elements may have used any of our builds. Put on one zero, their energies agreed within 0.13 meV per atom in nine of ten, but about one magnetic run in fifty ended in another state."}, "notes": ["The values with spin–orbit coupling rest on a further run, with no atom moved. All the others leave it out.", "The hull is built from a list of measured and predicted phases of these elements, in the same method. Most of those were relaxed by a learned potential and then loosely by DFT, which in a few left the potential's cell as it was.", "In our tests the cohesive energies of 22 transition metals missed by 0.4 eV per atom on average, and a compound carries its elements' errors in proportion.", "A label such as Zn1 counts that element's sites, in the structure's order.", "The formation energy is relative to hcp Mg, hcp Zn, bcc W and O₂ molecules.", "Our list of phases has no other structure of this formula, so none was compared.", "In a wide-gap oxide of Ti, V, Nb, Ta, Mo or W, the gap in r²SCAN is typically 0 to 15% below the measured edge of absorption, by our tests."], "values": {"formation_energy_eV_per_atom": -2.182, "energy_above_hull_meV_per_atom": 65, "cohesive_energy_eV_per_atom": 5.15, "band_gap_eV": 3.04, "gap_is_direct": false, "least_direct_gap_eV": 3.34, "density_g_per_cm3": 6.78, "volume_Å3_per_atom": 10.64, "magnetic_order": "none", "formation_energy_with_spin_orbit_eV_per_atom": -2.176, "band_gap_with_spin_orbit_eV": 2.97, "least_direct_gap_with_spin_orbit_eV": 3.25, "dimensions_of_bonding": 3, "is_polar": true, "nearest_neighbours_Å": {"W–O": 1.86, "Zn–O": 1.91, "Mg–O": 2.04}, "neighbours": {"Mg": "6 O (3 at 2.04 and 3 at 2.15 Å) [MgO₆ octahedron, angles 86 to 97°]", "Zn1": "6 O (3 at 1.91 and 3 at 2.67 Å) [ZnO₃ trigonal plane; 3 more O at 3.00 Å]", "Zn2": "6 O (3 at 2.03 and 3 at 2.20 Å) [ZnO₆ octahedron, angles 73 to 108°]", "W": "6 O (3 at 1.86 and 3 at 2.01 Å) [WO₆ octahedron, angles 81 to 96°]", "O1": "2 Zn at 1.91 and 2.20 Å, 1 W at 2.01 Å and 1 Mg at 2.04 Å", "O2": "1 W at 1.86 Å, 2 Zn at 2.03 and 2.67 Å and 1 Mg at 2.15 Å"}, "shortest_distances_of_other_pairs_Å": {"Zn–W": 2.92, "Mg–Zn": 3.04, "Zn–Zn": 3.49, "Mg–W": 3.75}, "lowest_mixture_of_other_formulas": [{"formula": "MgWO4", "space_group": "P2/c", "share_of_atoms": 0.6, "formation_energy_eV_per_atom": -2.655, "structure_is_from": "the Materials Project"}, {"formula": "ZnO", "space_group": "P6_3mc", "share_of_atoms": 0.4, "formation_energy_eV_per_atom": -1.636, "structure_is_from": "the Materials Project"}], "energy_above_that_mixture_meV_per_atom": 65}, "structure": {"cell": {"a": 5.166, "c": 13.817}, "sites": [["Mg", "3a", 0, 0, 0], ["Zn", "3a", 0, 0, 0.2451], ["Zn", "3a", 0, 0, 0.709], ["W", "3a", 0, 0, 0.4974], ["O", "9b", 0.0178, 0.7167, 0.5931], ["O", "9b", 0.0376, 0.3449, 0.0958]], "relaxed_in": "r²SCAN", "before_relaxation": {"source": "a calculated one from the Alexandria database", "space_group": "R3", "cell": {"a": 5.251, "c": 14.032}, "sites": [["Mg", "3a", 0, 0, 0], ["Zn", "3a", 0, 0, 0.2474], ["Zn", "3a", 0, 0, 0.7112], ["W", "3a", 0, 0, 0.4974], ["O", "9b", 0.0199, 0.7163, 0.5902], ["O", "9b", 0.0385, 0.3458, 0.0922]]}}, "notes_on_the_results": {"notes": ["DFT reaches this structure both by itself and after a learned potential has taken the relaxation's first steps. No distortion of lower symmetry was looked for, except any that an order of spins or orbitals brings, so the crystal may be unstable against one.", "Through its 6 O, Mg shares a face with 1 Zn, edges with 3 Zn, and corners with 3 Zn and 6 W. Through its 6 O, Zn1 shares a face with 1 Mg, edges with 3 W, and corners with 3 Mg and 6 Zn (Zn–O–Zn 116 to 121°). Through its 6 O, Zn2 shares a face with 1 W, edges with 3 Mg, and corners with 6 Zn (Zn–O–Zn 116 to 121°) and 3 W. Through its 6 O, W shares a face with 1 Zn, edges with 3 Zn, and corners with 6 Mg and 3 Zn.", "No moments survive from a start with parallel spins.", "The band gap is indirect, from a point near k = (0, 0, 0.57) to the zone-boundary point k = (0.5, 0, 0.5). The least direct gap lies at a point near k = (0, 0, 0.86). Here k is in the reciprocal axes of the conventional cell."]}, "run_times": {"relaxation_and_ground_state": ["The learned potential PET-MAD, first guess at the structure, which DFT may not use (10 atoms): 12 s on 4 vCPUs (Intel Xeon).", "r²SCAN single point, 4 runs (10 atoms): from 6 s (4×4×4 k-mesh) to 11 s (7×7×7 k-mesh) on 4 vCPUs (AMD EPYC), summing to 34 s.", "r²SCAN relaxation, 2 runs (10 atoms, 7 steps): 11 s (4×4×4 k-mesh) and 13 s (98 k-points) on 4 vCPUs (AMD EPYC).", "r²SCAN single point with band energies, 2 runs (10 atoms, 98 k-points): 9 s (bands at 36 k-points) and 14 s (bands at 92 k-points) on 4 vCPUs (AMD EPYC).", "r²SCAN+SOC single point with band energies (10 atoms, 4×4×4 k-mesh, bands at 10 k-points): 12 s on 4 vCPUs (AMD EPYC).", "Together these used 7.0 vCPU-minutes."]}}